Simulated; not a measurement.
{"material": "amorphous Ta₆₃Zr₃₇", "nominal_atomic_percent": {"Ta": 63.0, "Zr": 37.0}, "how_its_cells_were_made": "The learned potential PET-MAD-S 1.6 cooled 6 melts of about 100 atoms (starting temperature 2500 to 2800 K) at 20 to 180 K/ps, with its pressure corrected to DFT's, to 45% of their starting temperature, and then to 300 K in a few ps. VASP, in r²SCAN at one k-point, without spin, then relaxed each glass's atoms and volume at 0 K. So fast a quench leaves more disorder than a real glass has, and the composition may really crystallise or unmix.", "cell": "Number 4 of 5. One cell's values scatter about the glass's.", "atoms_in_the_cell": {"Ta": 62, "Zr": 36}, "structure": {"method": "A learned potential's quench, relaxed in r²SCAN by VASP.", "cubic_cell_side_angstrom": 12.574, "positions_angstrom": {"Ta": [[7.79, 4.96, 2.35], [0.87, 9.75, 12.04], [9.47, 2.44, 11.37], [4.79, 3.51, 11.63], [6.77, 1.22, 7.67], [2.51, 9.66, 6.69], [5.22, 2.68, 2.29], [2.3, 10.31, 9.57], [12.51, 2.06, 5.1], [11.32, 3.39, 7.2], [3.67, 10.39, 12.14], [0.41, 9.79, 4.43], [3.62, 6.13, 5.67], [2.94, 7.79, 10.79], [0.25, 3.55, 3.04], [12.1, 11.49, 9.87], [0.32, 8.52, 9.4], [2.85, 7.96, 1.03], [4.46, 1.96, 9.24], [6.53, 11.03, 11.73], [10.65, 6.85, 9.79], [10.31, 6.28, 1.77], [10.03, 8.88, 2.88], [0.43, 7.67, 6.79], [7.32, 11.25, 8.96], [2.46, 8.16, 4.03], [8.63, 0.47, 0.76], [1.99, 10.53, 2.06], [0.16, 8.4, 1.93], [5.65, 8.31, 12.29], [11.92, 0.66, 7.45], [1.62, 2.62, 7.67], [5.89, 6.08, 7.17], [9.34, 1.45, 8.78], [3.04, 7.4, 8.06], [10.78, 1.34, 2.72], [9.91, 4.25, 9.3], [5.29, 7.18, 3.35], [10.54, 6.17, 6.96], [0.17, 2.65, 0.54], [7.21, 2.95, 0.38], [11.39, 0.6, 12.24], [8.27, 10.18, 1.04], [1.8, 0.23, 8.82], [0.47, 5.64, 1.53], [6.38, 12.38, 2.29], [7.69, 7.58, 1.58], [2.73, 2.84, 1.26], [0.88, 0.62, 2.65], [7.95, 8.73, 10.64], [10.02, 3.55, 1.34], [0.42, 7.03, 11.81], [2.59, 5.29, 12.14], [12.52, 10.52, 7.27], [7.34, 9.28, 3.86], [12.02, 2.13, 9.84], [10.16, 9.32, 8.89], [4.52, 12.05, 10.04], [3.61, 0.27, 2.41], [7.04, 1.03, 10.64], [9.7, 11.53, 7.45], [8.18, 6.31, 8.71]], "Zr": [[5.84, 4.5, 4.45], [0.51, 5.26, 9.05], [5.32, 5.56, 0.88], [11.4, 11.08, 1.49], [8.89, 11.7, 3.54], [8.39, 5.61, 11.84], [8.31, 6.74, 4.81], [10.49, 8.53, 12.26], [4.76, 0.81, 12.5], [5.11, 9.77, 2.0], [2.85, 2.65, 4.33], [6.87, 3.73, 9.46], [5.62, 6.42, 10.24], [4.39, 12.0, 7.26], [4.59, 3.4, 6.81], [2.93, 5.37, 2.96], [0.98, 4.87, 5.85], [10.13, 9.11, 5.75], [4.01, 10.88, 4.41], [11.41, 11.9, 4.75], [9.48, 1.43, 5.78], [9.44, 11.43, 10.97], [11.9, 6.83, 4.27], [7.68, 8.7, 7.44], [10.24, 4.22, 4.36], [5.18, 8.66, 5.92], [2.04, 2.79, 10.79], [8.0, 2.22, 3.32], [3.55, 4.79, 9.13], [1.81, 12.56, 5.64], [11.51, 4.69, 11.65], [8.16, 4.01, 6.63], [7.08, 11.41, 5.92], [5.14, 9.28, 9.31], [5.54, 1.19, 4.86], [1.72, 0.04, 12.17]]}}, "density": {"method": "The volume that VASP's r²SCAN gave after the learned potential's quench.", "known_error": "Against 31 measured amorphous metals it was 3% high on average, and its root-mean-square error in a change was 9%.", "g_per_cm3": 12.1}, "resistivity": {"method": "Calculated by the Kubo–Greenwood formula, in r²SCAN without spin, by our plane-wave PAW DFT code, at 500 eV on a shifted 3×3×3 mesh. The formula's delta function is broadened to a half-width of 0.1 eV at 1/e of its height. The conductivity is averaged over the axes. The structure is VASP's relaxed one, with no thermal motion, so the temperature enters only by the Fermi function. Spin–orbit coupling, localisation beyond the cell, and a real sample's impurities, voids and surfaces are left out.", "known_error": "It narrowly missed our bar on 93 measured amorphous metals with under 40% of Mn, Fe and Co. It was about 10% low on average, and the root-mean-square error of the logarithm was 26% (32% among films), against 53% for one constant. By a split made afterwards, the 71 that are based on transition metals give 21% against 28%, with 83% of clearly different pairs in the right order, where our bar is 85%. All ten that measure over 300 µΩ cm came out at 0.4 to 0.7 of that. Only one of the 93 held nitrogen, and none was a boride or phosphide of an early transition metal.", "at_300_k_microohm_cm": 138.0, "at_other_broadenings_microohm_cm": {"0.05 eV": 135.0, "0.2 eV": 134.0, "0.4 eV": 128.0}, "notes_on_the_results": {"cautions": ["Among the checked alloys that were calculated at 100 to 200 µΩ cm, one constant did as well as this method (22%), so a small difference from another such alloy may not be real."]}}, "density_of_states": {"method": "Our sums over the same levels, in r²SCAN without spin, by our plane-wave PAW DFT code, each broadened by exp(−x²/s²) with s = 0.15 eV, and counting both spins.", "known_error": "It wasn't checked against measurements. A measured Sommerfeld coefficient is larger than the bare one, by the electrons' coupling to vibrations and spins.", "at_the_fermi_level_per_ev_and_atom": 1.0}, "run_times": ["r²SCAN ground state and Kubo–Greenwood sums in our DFT code (98 atoms): 369 s on 16 vCPUs (AMD EPYC)."]}